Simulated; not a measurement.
{"formula": "LiMgBeH5", "space_group": "C2/c", "property": "orbital make-up of the electronic states", "method": {"name": "r²SCAN, with Löwdin's projections of the states", "program": "our DFT code", "known_error": "In our tests on 61 crystals, our DFT code and VASP agreed within 0.05 eV on a centre and 1 point on a share nine times in ten, but another choice of orbitals often changes a share by 10 to 60% of itself, and typically moves a centre by 0.1 eV, or by 0.3 for an early metal's d and 0.7 for a metal's p."}, "notes": ["Our DFT code projects the states on free atoms' orbitals, made orthogonal by Löwdin's method, and our own script averages over energy, so counts and shares are approximate.", "A shell's centre is the mean energy of the middle 80% of its filled states, over all its element's atoms, and its marks are the means around their 10% and 90% points. Its count includes its share of the bonds, so a formally empty shell has one too.", "Energies are from the valence-band top, and states are counted down to −12 eV. A shell may have gaps between its marks, so its centre is a mean and needn't be a level. Weight in a distant band can pull a mark far out, and the centre too.", "The shares of the highest filled and the lowest empty state are means over any states that are degenerate with them. Those within 0.3 eV can differ, since a flatter band nearby can outweigh that state.", "The remaining notes are on the crystal's structure and ground state.", "The gap in r²SCAN is typically 20 to 30% too narrow, by our tests."], "caution": "Some of these results are doubtful; see the notes after them.", "structure": {"cell": {"a": 6.361, "b": 7.64, "c": 6.585, "beta": 114.79}, "sites": [["Li", "4e", 0, 0.3359, 0.25], ["Mg", "4a", 0, 0, 0], ["Be", "4e", 0, 0.6661, 0.25], ["H", "4e", 0, 0.1014, 0.25], ["H", "8f", 0.102, 0.2303, 0.6318], ["H", "8f", 0.1683, 0.4524, 0.9032]], "relaxed_in": "r²SCAN", "starting_structure": "a calculated one from the Alexandria database"}, "values": {"filled_shells": {"H 1s": {"electrons_per_atom": 1.4, "centre_eV": -2.24, "lower_mark_eV": -5.0, "upper_mark_eV": -0.6}}, "shares_within_0.3_eV_of_the_valence_band_top_percent": {"H 1s": 85, "the rest": 15}, "shares_within_0.3_eV_of_the_conduction_band_bottom_percent": {"H 1s": 7, "the rest": 93}, "shares_of_the_highest_filled_state_percent": {"H 1s": 85, "the rest": 15}, "shares_of_the_lowest_empty_state_percent": {"H 1s": 6, "the rest": 94}}, "ground_state": {"method": "r²SCAN", "program": "our DFT code", "energy_above_hull_meV_per_atom": 16, "magnetic_order": "none"}, "notes_on_the_results": {"notes": ["The rest of the states lies in shells that aren't named, such as most elements' outer s, or in no orbital, as between the atoms. At the conduction-band bottom it is so large that the named shells are a poor description. Most metals' empty p shells aren't projected on, so their neighbours' counts and shares take in part of that weight."]}, "run_times": {"this_property": ["Our DFT code, r²SCAN single point with density of states (16 atoms, 180 k-points, 1,440-point k-mesh for the density of states): 10 s on 16 vCPUs (Intel Xeon)."]}}